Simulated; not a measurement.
{"formula": "PtGeS", "space_group": "Pca2_1", "property": "quasiparticle band gap", "method": {"name": "G₀W₀ from r²SCAN with the DFT code's correction for the incomplete basis, without phonons or spin–orbit coupling, but for the values that name the coupling", "program": "The DFT code, with the basis correction from", "known_error": "In our tests on 13 compounds of Ru, Pd, Os, Ir or Pt, G₀W₀ from r²SCAN with the basis correction and the self-energy's diagonal alone missed 8 measured band gaps by 0.1 eV on average (by 13% in the median) and by 0.3 at worst, and was too wide in 5 and too narrow in 3. It lay from 0.12 eV below to 0.54 eV above the 5 measured optical gaps, which excitons can lower, and differed from them by 10% in the median. Spin–orbit coupling was included in those tests."}, "notes": ["For the gap with spin–orbit coupling, each band edge is moved as the coupling moves it in r²SCAN.", "Coordinates of k are in the reciprocal axes of the conventional cell."], "values": {"band_gap_eV": 1.29, "gap_type": "indirect", "valence_top_at": "near k = (0.37, 0.37, 0.03)", "conduction_bottom_at": "near k = (0.39, 0.5, 0.38)", "least_direct_gap_eV": 1.88, "least_direct_gap_at": "near k = (0, 0.2, 0)", "numerical_error_eV": 0.25, "quasiparticle_weight_at_valence_top": 0.78, "quasiparticle_weight_at_conduction_bottom": 0.78, "gap_between_the_same_states_in_r²SCAN_eV": 1.05, "gap_between_the_same_states_with_bare_exchange_eV": 5.4, "band_gap_with_spin_orbit_eV": 1.29, "least_direct_gap_with_spin_orbit_eV": 1.83}, "structure": {"cell": {"a": 5.896, "b": 5.936, "c": 5.868}, "sites": [["Pt", "4a", 0.003, 0.2498, 0], ["Ge", "4a", 0.1132, 0.1317, 0.3864], ["S", "4a", 0.1136, 0.637, 0.1109]], "relaxed_in": "r²SCAN", "starting_structure": "a calculated one from the Materials Project"}, "ground_state": {"method": "r²SCAN", "program": "dft", "energy_above_hull_meV_per_atom": 0, "band_gap_eV": 1.04, "band_gap_with_spin_orbit_eV": 1.05, "magnetic_order": "none"}, "notes_on_the_results": {"notes": ["On 54 k-points, with the screening and the empty bands cut off at 100 eV, G₀W₀'s gap is an unconverged 1.57 eV between the final edge states. Extrapolating the mesh, from 32 and 54 points, changes that by 0.00 eV. The DFT code's own correction for the incomplete basis, taken from two further runs on that finer mesh, one without it and one with it and with the program's own choice of bands and screening cutoff, changes it by −0.29 eV. An edge lies between the mesh's points, where the correction is interpolated. The numerical error is about ±0.25 eV, mostly from the basis. The basis's share of that error isn't measured for this crystal, but is taken as 40% of the correction, and at least 0.25 eV.", "The compact d levels of Pt converge very slowly with the basis in GW, so where they form a band edge, the gap rests on the DFT code's correction for that basis, and may be off by a few tenths of an eV. Its accuracy isn't established for Pt, where the error may be larger.", "Spin–orbit coupling changes r²SCAN's gap by under 0.02 eV.", "As is usual, this G₀W₀ takes only the self-energy's diagonal, and linearises the quasiparticle equation. The weights Z are from the runs without the basis correction.", "The DFT code gives the quasiparticle levels and their correction for the basis, and our own scripts extrapolate them in k-points and interpolate them onto a denser mesh of k-points."]}, "run_times": {"this_property": ["G₀W₀@r²SCAN quasiparticle energies with their ground state, 2 runs (12 atoms, 542 bands, 100 eV screening cutoff): 74 s (54 k-points) and 88 s (32 k-points) on 16 vCPUs (Intel Xeon).", "r²SCAN single point with band energies, 2 runs (12 atoms, 54 k-points): 15 s (bands at 3 k-points) and 23 s (bands at 20 k-points) on 4 vCPUs (Intel Xeon).", "G₀W₀@r²SCAN quasiparticle energies without the basis correction, with their ground state (12 atoms, 54 k-points, 542 bands, 100 eV screening cutoff): 1.8 min on 4 vCPUs (Intel Xeon).", "G₀W₀@r²SCAN quasiparticle energies with the basis correction, with their ground state (12 atoms, 54 k-points, 364 bands, 100 eV screening cutoff): 2.1 min on 4 vCPUs (Intel Xeon).", "r²SCAN+SOC single point with band energies (12 atoms, 54 k-points, with a search for the band edges over many further k-points): 13 s on 16 vCPUs (Intel Xeon).", "Together these used 65 vCPU-minutes."]}}